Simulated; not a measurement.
{"step": "N2O* → N2* + O*", "covered_by": "PhMe*, 2 in the cell, or 1.1 a nm²", "abbreviations": {"PhMe": "toluene, C7H8"}, "face": "Mo(110)", "about": "Part of a network of reactions for the thermal atomic layer deposition of Mo on itself. The slab was cut from the crystal at rev-vdW-DF2's lattice (a = 3.149 Å), and is 6.7 Å thick, with its lowest 50% of atoms held. In rev-vdW-DF2's tests of this slab with Cl, CO and an adatom, a finer k-mesh than the energies' moved an energy of adsorption by up to 0.03 eV (1.5%), a wider cell (where the site was the same) by 0.02 eV (0.8%), and more held layers by 0.02 eV (0.9%), where the percentages are of those energies' mean size. ", "method": "Plane-wave PAW DFT in our DFT code. rev-vdW-DF2 made the structures and vibrations, from starts that learned potentials proposed, and r²SCAN+rVV10, optB88-vdW and RPBE are single points on those structures. optB88-vdW is close kin to rev-vdW-DF2, so their agreement shows little. RPBE has no dispersion, so it binds large fragments too weakly, to the slab and to each other. A star marks what is adsorbed. Energies are electronic, with no zero-point energy unless they say so. PET-MAD ran with D3 dispersion. The slab is Mo100, with its lowest 50 atoms held, in a cell of 1.75 nm² by 25 Å, with a dipole correction. Its k-mesh is 2×2 shifted for structures and 3×3 for energies, which are extrapolated from a Gaussian smearing of 0.2 eV. Each energy had a search for lower electronic states. rev-vdW-DF2's also tested for a magnet, and the other methods have spin only where it found one. In a bond or a structure the slab's atoms are marked (s) and the layer's (l), and z is from the slab's highest atom under the layer alone. Atoms count as bonded within 1.22 times the sum of their covalent radii plus 0.1 Å, and hollows of different stacking aren't told apart. Wavenumbers are with the slab held still, so by the reduced mass the stretch of a bond to one of its atoms is too low, by up to about half where that atom is much the lighter. The layer is held still too, so the stretch of a heavy atom's bond to one of its light atoms can be several times too low. The layer's copies are spectators, and whatever the equation names is added to them. Every structure has that same count, which stay whole on the slab but are arranged anew, and its energy is taken against the layer alone, as its own search arranged it, which needn't be the lowest way. What is added can squeeze the spectators into the rest of a small cell, which can cost more than on a wide face at this coverage. Only a metal atom that is added, bare or in a complex, may bond to spectators, and not if one of its ligands is their like. Any other bond to one counts as another species, and so as another step. Whether such a layer would form, or last at a process's temperature, isn't tested here. Each reactant and product is at its lowest found, in a cell of its own with the whole layer. But N2O* was sought by landing the free molecule, so a lower form may lie behind a barrier. A path may pass through such a form, and the values still count from the given one.", "the_layer_alone_in_rev-vdW-DF2": {"copies_by_their_bonds": {"C to 1 Mo (×3); C to 2 Mo (×2); C to 3 Mo": 2}}, "search": "The learned potential PET-MAD began 18 scans and 40 guesses with the bonds half made, tried tops in 112 further arrangements of the spectators, and refined the lowest. DFT tried 2 of its lowest paths, and a lower one may exist. Moves between sites, of the spectators too, are taken to be faster than the step.", "known_errors": ["Against 15 barriers of small molecules on Ru, Rh, Ir and NiAl, derived from measurements (three are those of functionals that match molecular beams, one of them RPBE), the mean absolute error was 0.41 eV (46% of the mean size) in rev-vdW-DF2, 0.50 (55%) in r²SCAN+rVV10, 0.35 (39%) in optB88-vdW and 0.16 (18%) in RPBE. On average rev-vdW-DF2 put the 7 from the gas 0.56 eV (77%) too low, the 5 splittings on the surface 0.29 eV (31%) too low and the 3 recombinations 0.28 eV (22%) too high. In rev-vdW-DF2, 29 differences between them of over 0.2 eV (0.87 on average) were 58% off, and 86% had the right sign. So rev-vdW-DF2 missed our pass mark (0.2 eV and 25%, with differences under 50% off and 85% right in sign). RPBE met it. Trends between faces are barely tested. No measured case had a halogen, a precursor or a large ligand, or was on Mo or a silicide.", "That check is of clean faces. Among spectators only two values were checked, water's binding among O on Ru and CO's barrier to burning among O on Rh (with 0.44 of a layer, against the measured 0.5), and the mean absolute error was 0.18 eV (20% of the mean size) in rev-vdW-DF2, 0.33 (37%) in r²SCAN+rVV10, 0.18 (21%) in optB88-vdW and 0.27 (30%) in RPBE. These are too few for a pass.", "A lower arrangement may exist. A fragment that is no step's reactant has seldom had such a start.", "Of 161 random states and tops on covered faces, a search twice as long from another seed found one lower by over 0.1 eV for 29 (18%), by 1.12 eV at most, and only a higher one for 25. It found one for 1 of the 2 that had none.", "In 14 random cases with no spin in the narrower cells, VASP's r²SCAN+rVV10 gave the saddles' heights over their two ends within 0.008 eV of this program's on average (1.0% of their mean size), and 0.04 eV at worst."], "outcome": "On the lowest proposed path DFT found no saddle, and its start relaxed straight to the products. The top is no stationary point: DFT relaxed it with its reacting coordinates held where PET-MAD's path was highest, and with springs on any other bond within the adsorbate that was about to part.", "reaction_energy_eV": {"covered": {"rev-vdW-DF2": -3.76, "r²SCAN+rVV10": -4.06, "optB88-vdW": -3.79, "RPBE": -3.44, "range": "0.62 eV, 16% of their mean size (0.30 eV without RPBE)", "signs": "agree"}}, "entrance": "PET-MAD pressed the molecule through the layer onto the slab and lifted it off in several ways, and DFT relaxed only the highest point of the lowest one or two, with the height of its centre held and springs that keep its bonds from stretching far, which can raise it. A point whose layer then moved by over 0.8 Å is passed over, so the easiest way in may be lower. It lay 5.7 Å from the slab, and at -0.13 eV against the free molecule in rev-vdW-DF2. So no clear barrier over the gas was seen, but the potential may hide one further in. The layer moved by up to 0.3 Å in that relaxation, so a point further in may lie higher.", "in_rev-vdW-DF2": {"apart": {"N2O*": "N to 3 Mo (×2)", "N2*": "N to 3 Mo (×2)", "O*": "O to 3 Mo"}, "along_the_path": {"top": {"eV_against_the_top_on_the_structures_mesh": 0.0, "parting_N2–O3_Å": 1.59, "bonded": "N to 3 Mo; N to 1 Mo; O to 2 Mo"}, "after": {"eV_against_the_top_on_the_structures_mesh": -1.83, "parting_N2–O3_Å": 3.13, "bonded": "N to 3 Mo; N to 1 Mo; O to 3 Mo"}}, "at_the_top": {"bonds_to_the_slab_Å": {"N1–Mo(s)": [2.05, 2.1, 2.2], "N2–Mo(s)": [2.24], "O3–Mo(s)": [1.98, 2.44]}, "own_bonds_Å": {"N1–N2": 1.3, "N2–O3": 1.59}, "bader_charge_e": -1.71, "bader_charges_e": {"N1": -0.8, "N2": -0.15, "O3": -0.76}, "work_function_eV": {"the_layer_alone": 3.99, "with_it": 4.16}, "wavenumbers_cm-1": "158i 143 233 291 377 423 512 654 1124", "to_the_nearest_spectators_Å": ["O3–H(l) 2.52", "N2–H(l) 2.57"], "structure_Å": "N1 0.00 0.00 1.20; N2 1.10 -0.06 1.89; O3 1.54 -1.58 1.65; Mo(s) 1.55 0.87 -0.09; Mo(s) -0.21 -1.67 -0.05; Mo(s) -1.26 0.98 -0.09; Mo(s) 2.58 -1.75 -0.03; H(l) -0.50 -2.81 2.46; H(l) 3.45 0.77 2.52"}}, "notes": ["On the clean face's lowest proposed path DFT found no saddle, as it only falls towards the products, so there is no top to compare.", "Some of the clean face's values are from a cell of another width.", "Where a top lies below the reactants or the products, the barrier is only the rise to the higher of those."], "doubts": ["Some of these results are doubtful; see the notes after them."], "notes_on_the_results": {"doubts": ["In rev-vdW-DF2 2 of 3 starts of N2O* didn't stay as they were. The lowest of those became N2* + O*, 2.55 eV below the given state, which may be short-lived.", "On PET-MAD 15 of 56 starts of N2O* broke up, so it may split where it reaches the slab, as most of those starts put it in a ready hole in the layer. Its state is only the lowest that stayed whole.", "Another path has a saddle in rev-vdW-DF2, at +0.98 eV from this top."]}, "run_times": ["a search for a fragment's layers with the learned potential PET-MAD (175 atoms): 1,630 s on 16 vCPUs (AMD EPYC).", "anneals by molecular dynamics, and relaxations with a learned potential, and not DFT (130 atoms): 56 s on one shared H100.", "relaxations with a learned potential, and not DFT (130 atoms): 2 s on one shared H100.", "rev-vdW-DF2 relaxation of a slab in our DFT code, 4 runs (130 atoms): 280 to 447 s each on 16 vCPUs (AMD EPYC).", "rev-vdW-DF2 single point on a slab in our DFT code, with a search for lower electronic states, 3 runs (130 to 133 atoms): 67 to 1,419 s each on 16 vCPUs (AMD EPYC, Intel Xeon).", "a search for a fragment's poses with the learned potential PET-MAD (103 atoms): 1,418 s on 16 vCPUs (Intel Xeon).", "a search for a step's saddles with the learned potential PET-MAD, 2 runs (103 to 133 atoms): 2,457 to 2,707 s each on 16 vCPUs (AMD EPYC).", "a search for a fragment's poses among spectators with the learned potential PET-MAD (133 atoms): 1,112 s on 16 vCPUs (AMD EPYC).", "rev-vdW-DF2 search for a saddle and its ends in our DFT code, with the learned potential PET-MAD choosing the steps (133 atoms): 2,660 s on 16 vCPUs (AMD EPYC).", "r²SCAN+rVV10 single point on a slab in our DFT code, with a search for lower electronic states, 2 runs (130 to 133 atoms): 367 to 376 s each on 16 vCPUs (AMD EPYC).", "optB88-vdW single point on a slab in our DFT code, with a search for lower electronic states, 2 runs (130 to 133 atoms): 108 to 114 s each on 16 vCPUs (AMD EPYC).", "RPBE single point on a slab in our DFT code, with a search for lower electronic states, 2 runs (130 to 133 atoms): 99 to 120 s each on 16 vCPUs (AMD EPYC, Intel Xeon).", "rev-vdW-DF2 force constants of an adsorbate by finite differences in our DFT code (133 atoms): 658 s on 16 vCPUs (AMD EPYC)."]}